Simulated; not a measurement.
{"formula": "Ba13Sn8Si6As22", "space_group": "I-42m", "property": "point defect", "of": {"defect": "P on Si's site", "site": ["Si", "4d", 0, 0.5, 0.25]}, "method": {"name": "HSE06 supercell at one k-point, with the atoms held where r²SCAN+rVV10 left them after a search in PBEsol, and corrected for its size", "program": "VASP 6.6.1, with our DFT code for the band gap and the permittivities, and pydefect 0.10.1 for the correction"}, "notes": ["Only the nearest neighbours are listed, so longer bonds may be left out."], "caution": "Some of these results are doubtful; see the notes after them.", "structure": {"cell": {"a": 14.488, "c": 13.624}, "sites": [["Ba", "2a", 0, 0, 0], ["Ba", "8i", 0.1675, 0.1675, 0.326], ["Ba", "16j", 0.1255, 0.367, 0.5844], ["Sn", "16j", 0.0497, 0.2279, 0.8334], ["Si", "4d", 0, 0.5, 0.25], ["Si", "8i", 0.0846, 0.0846, 0.5994], ["As", "4e", 0, 0, 0.2844], ["As", "8g", 0.1868, 0, 0.5], ["As", "8i", 0.1695, 0.1695, 0.9738], ["As", "8i", 0.1791, 0.1791, 0.6981], ["As", "16j", 0.0922, 0.3982, 0.3444]], "relaxed_in": "r²SCAN+rVV10", "starting_structure": "a measured one from the Crystallography Open Database"}, "values": {"host_band_gap_eV": 1.18, "stable_charges": [1, -1], "further_charges_may_be_stable": true, "transition_levels": [{"charges": "+1/-1", "above_valence_band_eV": 1.1, "below_conduction_band_eV": 0.08}]}, "ground_state": {"method": "r²SCAN+rVV10", "program": "our DFT code", "energy_above_hull_meV_per_atom": 0, "magnetic_order": "none"}, "notes_on_the_results": {"notes": ["Charges from +1 to −1 were calculated, in a supercell of 49 atoms whose images lie 12.3 Å apart. There, at one mean-value k-point, away from Γ, VASP relaxed 13 defect structures with PBEsol, and then, with r²SCAN+rVV10, the best at each charge that the defect held. A relaxation stops, often at its first step in the second functional, once it is predicted to gain under 4 meV more in the first or 8 meV in the second, and that gain is counted. One that runs out of steps may have up to 50 meV left. The size correction (after Kumagai and Oba) uses a static permittivity taken as 20 to 23 by axis. In our DFT code's perturbation theory with r²SCAN a polar vibration is too near zero in frequency to fix the permittivity, and that vibration is taken as real and very soft. Of two sites it is on the one that is lowest at a charge of +1, by 0.01 eV in PBEsol. Its other charges were started only there, and on another site its levels may differ.", "VASP then ran HSE06 on two of the defect's structures and on the perfect cell, with the atoms held. Those are the states that were stable in r²SCAN or might become so, and the hybrid hasn't tested any other charge. The valence-band top is the perfect cell's highest level, moved by r²SCAN's step from its k-point to the true top, and the gap of 1.2 eV is HSE06's by our DFT code. These values leave out spin–orbit coupling, which narrows the ground state's gap by 0.02 eV.", "As the Fermi level rises through the gap, the defect's charge goes from +1 to −1. (+1/−1) lies 1.10 eV above the valence-band top and 0.08 eV below the conduction-band bottom. It takes more than one electron at once, but there the charge 0 lies 0.05 eV higher by a hydrogen-like estimate, so near that a negative U isn't shown.", "Counting from the valence-band top, the study from r²SCAN+rVV10's energies, in the same gap, has (+1/−1) at 1.06 eV.", "At a charge of +1, it has 4 As at 2.33 Å, where Si had 4 As at 2.37 Å. At a charge of −1, it has 3 As at 2.32 Å, where Si had 4 As at 2.37 Å (of which 1 As is now 3.17 Å away), and lies 0.4 Å off the site.", "The level (+1/−1) lies so near the conduction-band bottom that the charge −1 may not be stable.", "The remaining notes are on the crystal's structure and ground state.", "At its size, the gap in r²SCAN+rVV10 is typically 20 to 40% too narrow, by our tests, and can be under half the real one."], "on_the_method": {"known_error": "Twenty donors' levels were 0.13 eV from measured ones on average, but the eight deeper than 0.1 eV were 0.3 off and the worst 1.2."}}, "run_times": {"this_property": ["Our DFT code, r²SCAN single point (49 atoms, 2×2×2 k-mesh): 42 s on 4 vCPUs (AMD EPYC).", "Our DFT code, r²SCAN single point (49 atoms, 3×3×3 k-mesh): 23 s on 16 vCPUs (AMD EPYC).", "Our DFT code, r²SCAN single point with band energies, 4 runs (49 atoms): from 41 s (3×3×3 k-mesh, bands at 4 k-points) to 87 s (2×2×2 k-mesh, bands at 30 k-points) on 16 vCPUs, summing to 4.3 min.", "Our DFT code, HSE06 single point with band energies (49 atoms, 4 k-points, bands at 1 k-point): 15 min on 32 vCPUs (Intel Xeon).", "Our DFT code, r²SCAN DFPT Γ-point phonons, permittivity and Born charges with their ground state (49 atoms, 3×3×3 k-mesh, further k-points of its own for the field's response): 40 min on 16 vCPUs (Intel Xeon).", "Our DFT code, r²SCAN DFPT Γ-point phonons with their ground state (49 atoms, 4×4×4 k-mesh): 44 min on 16 vCPUs (Intel Xeon).", "pydefect, finite-size charge corrections, 14 runs: 2 to 3 s each on 4 vCPUs (AMD EPYC), summing to 30 s.", "Its runs, timed or not, include those on the perfect crystal, and the semilocal search for the defect's structures."]}}